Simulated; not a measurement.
{"property": "hyperfine couplings of a paramagnetic defect, as ESR and ENDOR would see them", "host": "wurtzite ZnO", "formula": "ZnO", "defect": "N on a site of O next to N on a site of O", "symbol": "N_O–N_O", "charge": -1, "spin_S": "1/2", "method": "Every coupling is calculated by DFT, and not measured, in the plane-wave PAW program VASP 6.6.1 (a patched build), with the tensors as in Szász, Hornos, Marsman and Gali (Phys. Rev. B 88, 075202). Each is under its method's name: the screened hybrid HSE06; DD-PBE0, an unscreened hybrid with a share of 1/ε∞ = 0.229 of exact exchange (with ε∞ from r²SCAN in our DFT code); the meta-GGA r²SCAN; or the GGA PBEsol. With less exact exchange a trapped carrier tends to spread further. The cell has 140 sites, on r²SCAN's lattice from our DFT code, with the Γ point alone, a cutoff of 400 eV and the PAW files N, O and Zn_GW. The starting structure and the spin came from an earlier search over sites, shapes and spins, in r²SCAN and HSE06 in our DFT code. HSE06 relaxed it at that spin, aiming at forces under 0.05 eV/Å. Each method was then made self-consistent at that one structure and spin, from HSE06's orbitals. To show the one k-point's error, which is probably smaller in the hybrids, PBEsol was also run on a 2×2×2 Monkhorst–Pack mesh. The contact term includes VASP's perturbative term for the core's polarisation at N and O, which VASP finds with a GGA's potential in every method. It leaves out the frozen core's polarisation at Zn. The calculation is scalar-relativistic, with no spin–orbit coupling, and so has no g shift and no orbital term. It has no vibrations either. Nuclear spins, moments and abundances are from EasySpin's table, after Stone (IAEA INDC(NDS)-0658 and 0650). For Zn the quadrupole moment is from Stone's later table (INDC(NDS)-0833).", "lab_check": "For nuclei other than transition-metal guests' own, the method passed its check against 73 measured couplings of 45 centres: HSE06's median error in a coupling's size was 7%, with 65 within 30%. DD-PBE0's was 7%, r²SCAN's 10% and PBEsol's 19%. HSE06's median error in 16 measured quadrupole couplings' sizes was 8%, and 58 of 71 centres had the point group of their source's model. Signs weren't checked, and many of the measured values were read from abstracts or from others' tables. Another 8 measured centres have no finished calculation.", "known_error": "In tests in HSE06 on a few centres, the largest coupling of the atom with the most spin changed by up to 7% in a cell twice as large (5 centres, in SiC, AlN, Si₃N₄ and HfO₂), by up to 3% with a higher cutoff and finer grids (9 centres), and by under 1% when relaxed further (10). In the first two of those tests, weaker couplings changed by up to 11% and 6%. All of those were at the Γ point. For five more centres in smaller cells of InGaZnO₄, In₂O₃ and ZnO, three of them at a mean-value point, the higher cutoff and finer grids changed none by over 4%. In narrower gaps the spin reaches further, and the errors are larger: for Se⁺ in Si, in PBEsol, 512 sites on a mesh changed the nearest Si's coupling by about 20%, and a weaker one by over a factor of two. Each PAW file was tested on a few small radicals or free ions, against all-electron X2C in PySCF in the same functional, with the coupling's operator by our own code. Each isotope below has VASP's error in a for the worst test with s-like spin, and for the worst with pure p or d spin, whose a comes from polarisation alone, where there was such a test. Those errors are percentages of the all-electron HSE06 value, and a positive one lies on the side away from zero. With p or d spin, much of r²SCAN's and PBEsol's difference from HSE06 in a is this error in the core's treatment, so b and the atoms' spins compare the functionals more fairly. The field gradients weren't tested in that way. Quadrupole couplings of B, Zn, Ga, Ge and In may be somewhat off. Searching 61 defects again, with three times the random moves, found a lower state at 7 of their 183 stable charges (4%).", "definitions": "Couplings are for H = S·A·I, with the state's whole spin S, and include the sign of the isotope's magnetic moment. The isotropic part a is the contact term. The axial part b is half of the dipolar principal value of largest size, so an axial tensor has a + 2b along its axis and a − b across it. At g = 2, 28.0 MHz splits a line by 1 mT. Vzz is the electric field gradient's principal value of largest size, and η is |Vxx − Vyy|/|Vzz|. In the methods other than HSE06, b and Vzz are from the principal values whose axes lie nearest to HSE06's. An atom's spin is the net spin, in electrons, of all the space that is nearer to it than to any other atom, so a vacancy's is shared among its neighbours. The parts by angular momentum are those within its PAW sphere, which misses much of a diffuse orbital and can take in some of a neighbour's. Places are in Å from the defect's middle. They and the axes are in the Cartesian frame of the primitive cell below. A small v is a vacancy.", "structure_in_HSE06": {"in_words": "One N lies on a 4-fold site of O, with 4 Zn at 1.93 to 1.96 Å. One N lies on a 4-fold site of O, with 4 Zn at 1.93 to 1.96 Å. Those two atoms are 3.10 Å apart.", "atoms_as_element_x_y_z_spin": ["N -0.79 -0.46 1.26 0.40", "N 0.79 0.46 -1.26 0.40", "Zn 0.80 2.29 -0.66 0.00", "Zn 2.38 -0.46 -0.66 0.00", "Zn 0.80 0.46 1.88 0.00", "Zn -0.78 -2.30 1.85 0.02", "Zn -2.38 0.47 1.85 0.02", "Zn -0.83 -0.48 -0.70 0.05", "Zn 0.75 0.43 -3.22 0.03"]}, "spin_on_all_atoms_by_element": {"HSE06": {"N": 0.8, "O": 0.07, "Zn": 0.13}, "DD-PBE0": {"N": 0.79, "O": 0.08, "Zn": 0.13}, "r²SCAN": {"N": 0.72, "O": 0.11, "Zn": 0.17}, "PBEsol": {"N": 0.64, "O": 0.15, "Zn": 0.21}, "PBEsol on the mesh": {"N": 0.63, "O": 0.15, "Zn": 0.22}}, "isotopes": {"¹⁴N": {"I": "1", "γ/2π_MHz/T": 3.078, "Q_barn": 0.02044, "natural_abundance_percent": 99.632, "tests_on_radicals": {"with s-like spin": {"all_electron_a_in_HSE06_MHz": 127, "VASP's_error_percent": {"HSE06": 2, "r²SCAN": 13, "PBEsol": 5}}, "with pure p spin": {"all_electron_a_in_HSE06_MHz": 26.2, "VASP's_error_percent": {"HSE06": 6, "r²SCAN": 67, "PBEsol": 22}}, "VASP's_error_in_b_in_HSE06_percent": 3}}, "⁶⁷Zn": {"I": "5/2", "γ/2π_MHz/T": 2.669, "Q_barn": 0.122, "natural_abundance_percent": 4.1, "tests_on_radicals": {"with s-like spin": {"all_electron_a_in_HSE06_MHz": 577, "VASP's_error_percent": {"HSE06": -2, "r²SCAN": -1, "PBEsol": 0}}, "VASP's_error_in_b_in_HSE06_percent": 3}}, "¹⁷O": {"I": "5/2", "γ/2π_MHz/T": -5.774, "Q_barn": -0.0256, "natural_abundance_percent": 0.038, "tests_on_radicals": {"with s-like spin": {"all_electron_a_in_HSE06_MHz": -275, "VASP's_error_percent": {"HSE06": 3, "r²SCAN": 15, "PBEsol": 6}}, "with pure p spin": {"all_electron_a_in_HSE06_MHz": -58.8, "VASP's_error_percent": {"HSE06": 5, "r²SCAN": 69, "PBEsol": 19}}, "VASP's_error_in_b_in_HSE06_percent": 2}}}, "about_the_shells": "No symmetry was imposed on the runs. The approximate point group has those of the crystal's operations that keep the nearby atoms within 0.07 Å (0.2 Å in a flexible network, if its bonds match), and the main spins and their couplings within 15%, in HSE06 or on a mesh if one was run. Spins and tensors are averaged over it, since the supercell and its k-point often have less symmetry than the defect. Where they split like nuclei by more than that, the group found is too low. A shell is the nuclei of one element that lie about as far from the defect's middle and whose principal values match within about 5% of the largest, by symmetry or by chance. Its values are their mean, and its place, neighbours and axis are those of one of them. Only the defect's own atoms, those with the most spin and the most strongly coupled are given, and none that lies nearly as close to the defect's image in the next cell. The values are for one frozen structure, whose spin can be gathered on fewer atoms than ESR finds. A real centre that hops or tunnels between like distortions shows their average, and one on another of the host's sites may differ.", "approximate_point_group": "Cs", "shells": [{"nucleus": "¹⁴N", "count": 2, "role": "the defect's own and the one with the most spin in HSE06", "place_Å": "-0.79 -0.46 1.26", "neighbours": "4 Zn at 1.93 to 1.96 Å", "spin_on_each_atom": {"HSE06": 0.398, "DD-PBE0": 0.394, "r²SCAN": 0.358, "PBEsol": 0.318, "PBEsol on the mesh": 0.316}, "spin_in_its_sphere_in_HSE06": {"s": 0.012, "p": 0.277}, "isotropic_a_MHz": {"HSE06": 19.3, "DD-PBE0": 18.5, "r²SCAN": 28.3, "PBEsol": 13.8, "PBEsol on the mesh": 13.4}, "core's_part_of_a_in_HSE06_MHz": -20.3, "axial_b_MHz": {"HSE06": 19.4, "DD-PBE0": 19.3, "r²SCAN": 17.7, "PBEsol": 15.2, "PBEsol on the mesh": 15.0}, "principal_values_in_HSE06_MHz": [58.2, -0.23, -0.14], "axis_of_b_in_HSE06": "-0.45 -0.26 0.86", "quadrupole_coupling_eQVzz/h_MHz": {"HSE06": 3.2, "DD-PBE0": 3.16, "r²SCAN": 2.75, "PBEsol": 2.4, "PBEsol on the mesh": 2.38}, "η_in_HSE06": 0.05}, {"nucleus": "⁶⁷Zn", "count": 1, "place_Å": "-0.83 -0.48 -0.70", "from_the_nearest_atom_with_the_most_spin_Å": 1.95, "neighbours": "2 N at 1.95 to 1.96 Å and 2 O at 2.01 Å", "spin_on_each_atom": {"HSE06": 0.054, "DD-PBE0": 0.056, "r²SCAN": 0.067, "PBEsol": 0.077, "PBEsol on the mesh": 0.077}, "spin_in_its_sphere_in_HSE06": {"s": -0.022, "p": 0.034, "d": 0.058}, "isotropic_a_MHz": {"HSE06": -102, "DD-PBE0": -99.6, "r²SCAN": -77.1, "PBEsol": -42.3, "PBEsol on the mesh": -43.8}, "axial_b_MHz": {"HSE06": 10.5, "DD-PBE0": 10.6, "r²SCAN": 9.85, "PBEsol": 9.52, "PBEsol on the mesh": 9.47}, "principal_values_in_HSE06_MHz": [-122, -104, -81.2], "quadrupole_coupling_eQVzz/h_MHz": {"HSE06": 3.38, "DD-PBE0": 3.37, "r²SCAN": 2.06, "PBEsol": 1.32, "PBEsol on the mesh": 1.57}, "η_in_HSE06": 0.09}, {"nucleus": "⁶⁷Zn", "count": 1, "place_Å": "0.75 0.43 -3.22", "from_the_nearest_atom_with_the_most_spin_Å": 1.96, "neighbours": "1 N at 1.96 Å and 3 O at 1.98 to 2.00 Å", "spin_on_each_atom": {"HSE06": 0.033, "DD-PBE0": 0.034, "r²SCAN": 0.036, "PBEsol": 0.039, "PBEsol on the mesh": 0.04}, "spin_in_its_sphere_in_HSE06": {"s": 0.005, "p": 0.014, "d": 0.015}, "isotropic_a_MHz": {"HSE06": 17.8, "DD-PBE0": 18.0, "r²SCAN": 13.1, "PBEsol": 17.3, "PBEsol on the mesh": 20.2}, "axial_b_MHz": {"HSE06": 4.75, "DD-PBE0": 4.78, "r²SCAN": 5.08, "PBEsol": 5.06, "PBEsol on the mesh": 5.06}, "principal_values_in_HSE06_MHz": [27.3, 13.1, 12.9], "axis_of_b_in_HSE06": "0.23 0.13 0.96", "quadrupole_coupling_eQVzz/h_MHz": {"HSE06": -8.04, "DD-PBE0": -8.02, "r²SCAN": -7.36, "PBEsol": -7.08, "PBEsol on the mesh": -6.76}, "η_in_HSE06": 0.38}, {"nucleus": "⁶⁷Zn", "count": 2, "place_Å": "0.80 2.29 -0.66", "from_the_nearest_atom_with_the_most_spin_Å": 1.93, "neighbours": "1 N at 1.93 Å and 3 O at 2.00 to 2.01 Å", "spin_on_each_atom": {"HSE06": 0.003, "DD-PBE0": 0.003, "r²SCAN": 0.007, "PBEsol": 0.01, "PBEsol on the mesh": 0.01}, "spin_in_its_sphere_in_HSE06": {"s": -0.004, "p": -0.003, "d": 0.009}, "isotropic_a_MHz": {"HSE06": -16.1, "DD-PBE0": -15.9, "r²SCAN": -16.7, "PBEsol": -13.6, "PBEsol on the mesh": -13.1}, "axial_b_MHz": {"HSE06": -1.11, "DD-PBE0": -1.14, "r²SCAN": -1.48, "PBEsol": -1.65, "PBEsol on the mesh": -1.6}, "principal_values_in_HSE06_MHz": [-18.4, -15.3, -14.7], "axis_of_b_in_HSE06": "0.80 -0.35 0.49", "quadrupole_coupling_eQVzz/h_MHz": {"HSE06": -16.8, "DD-PBE0": -16.7, "r²SCAN": -16.0, "PBEsol": -15.4, "PBEsol on the mesh": -15.1}, "η_in_HSE06": 0.23}, {"nucleus": "⁶⁷Zn", "count": 1, "place_Å": "0.80 0.46 1.88", "from_the_nearest_atom_with_the_most_spin_Å": 1.93, "neighbours": "1 N at 1.93 Å and 3 O at 2.00 to 2.02 Å", "spin_on_each_atom": {"HSE06": 0.0, "DD-PBE0": 0.001, "r²SCAN": 0.005, "PBEsol": 0.009, "PBEsol on the mesh": 0.009}, "spin_in_its_sphere_in_HSE06": {"s": -0.004, "p": -0.001, "d": 0.008}, "isotropic_a_MHz": {"HSE06": -16.6, "DD-PBE0": -16.3, "r²SCAN": -16.6, "PBEsol": -12.9, "PBEsol on the mesh": -12.9}, "axial_b_MHz": {"HSE06": 1.19, "DD-PBE0": 1.22, "r²SCAN": 1.6, "PBEsol": 1.84, "PBEsol on the mesh": 1.76}, "principal_values_in_HSE06_MHz": [-18.3, -17.2, -14.2], "axis_of_b_in_HSE06": "0.57 0.33 0.76", "quadrupole_coupling_eQVzz/h_MHz": {"HSE06": -15.8, "DD-PBE0": -15.8, "r²SCAN": -15.0, "PBEsol": -14.5, "PBEsol on the mesh": -14.2}, "η_in_HSE06": 0.46}, {"nucleus": "¹⁷O", "count": 2, "place_Å": "-2.44 0.47 3.87", "from_the_nearest_atom_with_the_most_spin_Å": 3.22, "neighbours": "4 Zn at 1.96 to 2.02 Å", "spin_on_each_atom": {"HSE06": 0.016, "DD-PBE0": 0.016, "r²SCAN": 0.019, "PBEsol": 0.021, "PBEsol on the mesh": 0.02}, "spin_in_its_sphere_in_HSE06": {"s": 0.001, "p": 0.015}, "isotropic_a_MHz": {"HSE06": -5.44, "DD-PBE0": -5.4, "r²SCAN": -6.43, "PBEsol": -5.68, "PBEsol on the mesh": -6.87}, "core's_part_of_a_in_HSE06_MHz": 2.35, "axial_b_MHz": {"HSE06": -2.87, "DD-PBE0": -2.9, "r²SCAN": -3.32, "PBEsol": -3.49, "PBEsol on the mesh": -3.26}, "principal_values_in_HSE06_MHz": [-11.2, -2.6, -2.55], "axis_of_b_in_HSE06": "-0.45 0.28 0.85", "quadrupole_coupling_eQVzz/h_MHz": {"HSE06": 0.29, "DD-PBE0": 0.29, "r²SCAN": 0.27, "PBEsol": 0.28, "PBEsol on the mesh": 0.29}, "η_in_HSE06": 0.35}, {"nucleus": "¹⁷O", "count": 2, "place_Å": "0.80 2.30 -3.92", "from_the_nearest_atom_with_the_most_spin_Å": 3.25, "neighbours": "4 Zn at 1.97 to 2.00 Å", "spin_on_each_atom": {"HSE06": 0.014, "DD-PBE0": 0.014, "r²SCAN": 0.017, "PBEsol": 0.019, "PBEsol on the mesh": 0.018}, "spin_in_its_sphere_in_HSE06": {"s": 0.001, "p": 0.013}, "isotropic_a_MHz": {"HSE06": -3.64, "DD-PBE0": -3.58, "r²SCAN": -4.28, "PBEsol": -2.97, "PBEsol on the mesh": -4.34}, "core's_part_of_a_in_HSE06_MHz": 2.13, "axial_b_MHz": {"HSE06": -2.61, "DD-PBE0": -2.63, "r²SCAN": -3.02, "PBEsol": -3.19, "PBEsol on the mesh": -3.05}, "principal_values_in_HSE06_MHz": [-8.85, -1.05, -1.02], "axis_of_b_in_HSE06": "0.05 -0.65 0.76", "quadrupole_coupling_eQVzz/h_MHz": {"HSE06": 0.18, "DD-PBE0": 0.18, "r²SCAN": 0.19, "PBEsol": 0.2, "PBEsol on the mesh": 0.18}, "η_in_HSE06": 0.74}, {"nucleus": "⁶⁷Zn", "count": 2, "place_Å": "-0.78 -2.30 1.85", "from_the_nearest_atom_with_the_most_spin_Å": 1.94, "neighbours": "1 N at 1.94 Å and 3 O at 1.99 to 2.02 Å", "spin_on_each_atom": {"HSE06": 0.019, "DD-PBE0": 0.019, "r²SCAN": 0.023, "PBEsol": 0.026, "PBEsol on the mesh": 0.026}, "spin_in_its_sphere_in_HSE06": {"s": 0.001, "p": 0.006, "d": 0.013}, "isotropic_a_MHz": {"HSE06": 1.4, "DD-PBE0": 1.73, "r²SCAN": -0.2, "PBEsol": 4.78, "PBEsol on the mesh": 5.59}, "axial_b_MHz": {"HSE06": 2.84, "DD-PBE0": 2.87, "r²SCAN": 3.21, "PBEsol": 3.28, "PBEsol on the mesh": 3.25}, "principal_values_in_HSE06_MHz": [7.08, -2.45, -0.45], "axis_of_b_in_HSE06": "-0.23 0.97 0.01", "quadrupole_coupling_eQVzz/h_MHz": {"HSE06": -13.6, "DD-PBE0": -13.5, "r²SCAN": -12.7, "PBEsol": -12.1, "PBEsol on the mesh": -11.9}, "η_in_HSE06": 0.47}], "agreement_between_methods": {"about": "Each is against HSE06. The overlap is 1 − Σ|s − s′|/Σ(|s| + |s′|) over all atoms, and is 1 where their spins are the same. The counts and the mean are over the shells above that have a principal value of 5 MHz or more in HSE06, and the mean is of the changes' sizes, in the principal value whose axis lies nearest to that of HSE06's largest. DD-PBE0 has nearly HSE06's share of exact exchange in this host, so their agreement is little test.", "DD-PBE0": {"overlap_of_the_atoms'_spins": 0.99, "shells_with_the_same_sign_of_a": "8 of 8", "same_strongest_shell": true, "mean_change_in_the_largest_principal_value_percent": 2}, "r²SCAN": {"overlap_of_the_atoms'_spins": 0.92, "shells_with_the_same_sign_of_a": "7 of 8", "same_strongest_shell": true, "mean_change_in_the_largest_principal_value_percent": 12}, "PBEsol": {"overlap_of_the_atoms'_spins": 0.84, "shells_with_the_same_sign_of_a": "8 of 8", "same_strongest_shell": true, "mean_change_in_the_largest_principal_value_percent": 22}}, "host_crystal": {"space_group": "P6_3mc", "primitive_cell_Å": ["3.2354 0.0000 0.0000", "-1.6177 2.8020 0.0000", "0.0000 0.0000 5.2115"], "supercell_matrix": [[2, 4, -1], [1, -3, -1], [-4, -3, -1]], "nearest_image_Å": 12.4}, "run_times": ["a rough start in PBEsol or PBEsol+U, an HSE06 relaxation, and the couplings in HSE06 and then in the three other methods, and in PBEsol on a mesh, in VASP (140 atoms): 3,418 s on 32 vCPUs (AMD EPYC)."]}